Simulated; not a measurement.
{"formula": "Zn2Sn2As3N", "space_group": "C2", "property": "point defect", "of": {"defect": "O on N's site"}, "method": {"name": "r²SCAN supercell at one k-point, searched from several starting structures in PBEsol, corrected for its size, and set against HSE06's band edges", "program": "VASP 6.6.1, with our DFT code for the band edges and the permittivity, and pydefect 0.10.1 for the correction", "known_error": "Twenty donors' levels were 0.15 eV from measured ones on average, but the seven deeper than 0.1 eV were 0.4 off and the worst 1.4; formation energies were 0.5 eV off for Schottky and Frenkel pairs, nearly all in halides, and a like calculation of neutral oxygen vacancies was 0.8 eV off; those tests had no host whose gap r²SCAN closes."}, "notes": ["Charges from +1 to −1 were calculated, in a supercell of 48 atoms whose images lie 10.5 Å apart. There, at one mean-value k-point, away from Γ, VASP relaxed eleven defect structures with PBEsol, and then, with r²SCAN, the best at each charge that the defect held. A relaxation stops, often at its first step in the second functional, once it is predicted to gain under 4 meV more in the first or 8 meV in the second, and that gain is counted. One that runs out of steps may have up to 50 meV left. The size correction (after Kumagai and Oba) uses a static permittivity of 16 to 21 by axis, from our DFT code's perturbation theory with r²SCAN. That functional gives this crystal next to no gap, so the permittivity is a rough one, from a coarse k-mesh that avoids the points of high symmetry.", "The values leave out spin–orbit coupling."], "caution": "Some of these results are doubtful; see the notes after them.", "structure": {"cell": {"a": 12.356, "b": 5.621, "c": 5.576, "beta": 116.45}, "sites": [["Zn", "4c", 0.1066, 0, 0.8103], ["Sn", "4c", 0.1169, 0.4271, 0.3949], ["As", "2a", 0, 0.7284, 0], ["As", "4c", 0.2488, 0.7098, 0.7829], ["N", "2b", 0, 0.2142, 0.5]], "relaxed_in": "r²SCAN", "starting_structure": "a calculated one from the Open Quantum Materials Database"}, "values": {"host_band_gap_eV": 0.28, "stable_charges": [1, 0], "transition_levels": [{"charges": "+1/0", "above_valence_band_eV": 0.28, "below_conduction_band_eV": 0.0, "kind": "shallow donor"}], "formation_energy_with_fermi_level_at_valence_band_top_eV": {"+1": 0.49, "0": 0.76}, "formation_energy_with_fermi_level_in_mid_gap_eV": 0.63, "growth_for_these_energies": {"chemical_potentials_from_elements_at_0_K_eV": {"O": -3.24, "N": -0.16}, "in_equilibrium_with": ["the phases into which the crystal would decompose, in its place", "elemental Sn", "solid ZnSnAs₂ from the Materials Project", "solid ZnSnN₂ from the Materials Project", "solid Zn₃As₂ from the Materials Project", "solid ZnO from the Materials Project"]}}, "ground_state": {"method": "r²SCAN", "program": "our DFT code", "energy_above_hull_meV_per_atom": 92, "magnetic_order": "none"}, "notes_on_the_results": {"notes": ["Aligned by the mean electrostatic potential, HSE06's valence-band top lies 0.20 eV below r²SCAN's, and its conduction-band bottom 0.08 eV above r²SCAN's, whose gap is 0.00 eV with the supercell's settings. Since its bands meet or nearly do, r²SCAN's edges needn't be the same states as HSE06's, so whatever rests on them is rough. Unless it is said below, a deep level stays put while those edges move, so its depth changes by that edge's shift.", "The level (+1/0) is shallow: no deeper state of its electron was found by a search that began in PBEsol, and a hydrogen-like model with a calculated band mass of 0.072 free-electron masses binds it by under 0.01 eV.", "At a charge of +1, it has 2 Zn at 2.12 Å and 2 Sn at 2.23 Å, where N had 2 Zn at 2.04 Å and 2 Sn at 2.15 Å.", "By these energies the crystal can't form from N₂ at 1000 K and 1 bar (−1.03 eV for N), so, of the growths that its competing phases allow, the one that needs the least of that gas is taken, whether or not it is the best. These energies put the crystal 92 meV per atom above its competing phases of other formulas, so it is taken as level with them, which narrows the chemical potentials' range or fixes them.", "With the Fermi level at the valence-band top, the formation energy is 2.00 eV at a charge of −1. By these runs that charge is never stable, and in a larger cell the defect may not keep it.", "No growth is in equilibrium with so unstable a crystal. Its own atoms' chemical potentials are on average 0.09 eV higher than those that are used, and one element's may be many times that, which would shift the formation energies, but not the levels.", "With so narrow a gap in r²SCAN the bands are far from parabolic, so the band mass is rough, and so is a shallow level's depth. Only the nearest neighbours are listed, so longer bonds may be left out.", "The remaining notes are on the crystal's structure and ground state.", "The ground state's bands, in r²SCAN, touch or overlap only slightly, and that functional can close a real gap."]}, "run_times": {"this_property": ["Our DFT code, r²SCAN single point (8 atoms, 48 k-points): 9 s on 4 vCPUs (Intel Xeon Platinum 8488C).", "Our DFT code, HSE06 single point with band energies, 3 runs (8 atoms, 5×5×5 k-mesh): from 2.7 min (bands at 2 k-points) to 3.3 min (bands at 5 k-points) on 16 vCPUs (AMD EPYC), summing to 9.0 min.", "Our DFT code, r²SCAN single point with band energies (8 atoms, 135 k-points, bands at 4 k-points): 19 s on 4 vCPUs (Intel Xeon Platinum 8488C).", "Our DFT code, r²SCAN DFPT permittivity and Born charges with their ground state (8 atoms, 48 k-points): 7.2 min on 4 vCPUs (AMD EPYC).", "Our DFT code, r²SCAN DFPT Γ-point phonons with their ground state (8 atoms, 48 k-points): 38 min on 4 vCPUs (Intel Xeon 6975P-C).", "pydefect, finite-size charge corrections, 10 runs: 2 to 3 s each on 4 vCPUs, summing to 22 s.", "Its runs, timed or not, include those on the perfect crystal, and any on an element, but not those behind its hull of competing phases."]}}